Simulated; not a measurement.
{"material": "amorphous Si₇₀Mg₃₀ oxynitride with 31% N", "nominal_atomic_percent": {"Mg": 12.14, "N": 18.46, "O": 41.09, "Si": 28.32}, "how_its_cells_were_made": "The learned potential PET-MAD-S 1.6 cooled 6 melts of about 98 atoms (starting temperature 3400 to 4000 K) at 75 to 88 K/ps, with its pressure corrected to DFT's, to 45% of their starting temperature, and then to 300 K in a few ps. VASP, in r²SCAN+rVV10 without spin, then relaxed each glass's atoms and volume at 0 K. Springs kept the hot anions from pairing. So fast a quench leaves more disorder than a real glass has, and the composition may really crystallise or unmix.", "cell": "Number 5 of 6. One cell's values scatter about the glass's.", "atoms_in_the_cell": {"Mg": 12, "N": 18, "O": 39, "Si": 27}, "structure": {"method": "A learned potential's quench, last relaxed in r²SCAN+rVV10 by our DFT code.", "cubic_cell_side_angstrom": 10.344, "positions_angstrom": {"Mg": [[9.41, 9.51, 3.47], [9.06, 6.44, 8.46], [6.01, 3.24, 9.23], [4.92, 5.36, 0.75], [8.7, 4.75, 5.09], [5.48, 1.63, 6.09], [5.62, 5.36, 4.43], [2.39, 9.25, 3.79], [0.98, 5.09, 7.76], [1.93, 3.38, 0.19], [9.41, 2.8, 10.11], [0.19, 8.74, 0.64]], "N": [[8.48, 7.87, 2.65], [0.54, 5.46, 2.32], [1.81, 3.57, 6.64], [6.1, 7.31, 4.11], [7.51, 5.15, 3.42], [9.99, 3.51, 4.24], [1.02, 9.11, 9.2], [3.62, 1.93, 5.11], [2.44, 3.64, 3.64], [0.48, 4.58, 9.71], [0.7, 7.99, 4.18], [0.67, 2.73, 1.72], [0.17, 7.26, 7.09], [7.24, 7.28, 8.71], [4.5, 0.13, 7.77], [6.2, 3.73, 0.94], [1.89, 8.04, 1.7], [4.53, 5.18, 8.74]], "O": [[2.29, 6.8, 8.48], [6.99, 6.24, 1.02], [8.75, 6.71, 5.06], [6.22, 2.36, 4.3], [0.2, 1.34, 5.73], [10.06, 2.66, 7.88], [2.39, 8.83, 6.83], [2.67, 6.25, 3.53], [8.4, 9.62, 8.05], [9.51, 6.73, 0.31], [1.93, 1.07, 0.25], [5.53, 3.18, 7.33], [1.67, 1.13, 8.0], [7.86, 3.21, 8.85], [0.1, 10.23, 1.98], [6.3, 10.01, 3.77], [8.35, 8.79, 0.25], [3.05, 4.66, 1.12], [3.81, 9.65, 0.14], [4.23, 8.74, 2.62], [2.2, 0.82, 3.0], [4.21, 9.12, 5.17], [8.79, 4.32, 1.08], [8.29, 2.89, 6.0], [9.11, 9.17, 5.54], [4.11, 7.17, 0.14], [9.06, 4.96, 7.18], [6.23, 9.69, 9.66], [6.82, 1.3, 1.94], [9.91, 0.97, 9.85], [8.59, 1.07, 3.91], [4.78, 5.07, 2.79], [5.13, 1.62, 10.13], [6.12, 5.76, 6.61], [7.14, 0.63, 6.16], [4.27, 2.06, 2.21], [6.7, 8.45, 6.4], [4.62, 7.69, 7.69], [4.08, 4.67, 5.76]], "Si": [[5.33, 8.73, 3.92], [0.67, 3.81, 3.01], [9.36, 2.15, 4.92], [7.84, 9.64, 6.52], [0.96, 2.15, 6.98], [1.08, 1.12, 1.7], [1.37, 8.13, 7.92], [10.0, 7.72, 5.53], [7.52, 8.89, 9.19], [2.94, 3.45, 5.44], [3.22, 4.93, 2.71], [3.27, 2.01, 3.48], [10.17, 5.24, 0.74], [8.16, 7.4, 1.12], [0.97, 0.44, 9.32], [7.66, 6.86, 3.73], [3.45, 8.42, 1.15], [3.84, 6.69, 8.91], [6.29, 7.23, 7.36], [6.92, 1.16, 3.59], [1.31, 6.95, 2.92], [4.82, 0.09, 9.43], [8.69, 3.41, 7.51], [4.97, 4.66, 7.18], [5.62, 2.19, 1.32], [3.95, 9.24, 6.84], [7.34, 4.72, 1.79]]}}, "density": {"method": "The volume that VASP's r²SCAN+rVV10 gave after the learned potential's quench.", "known_error": "It was 4% from the measured density (root mean square) in 45 oxide glasses and dense films.", "g_per_cm3": 2.89}, "thermal_conductivity": {"method": "Calculated by the harmonic theory of Allen and Feldman, in r²SCAN+rVV10 without spin, by our plane-wave PAW DFT code. That relaxed the cell's atoms again at its volume, to 0.003 eV/Å, and found its force constants by perturbation theory, at 500 eV and Γ. They were interpolated to 4×4×4 wavevectors, with the long-ranged forces of the Born charges. A mode's diffusivity sums its couplings to the others by the heat flux, and we gave that sum's delta function a Gaussian's standard deviation of 1.6 meV, which is four spacings of the lower half of the modes. The modes have Bose–Einstein statistics, and the structure is frozen at every temperature. Anharmonicity, the long free paths of sound waves, any electrons' heat and a film's interfaces are left out.", "known_error": "It usually reads low, and it failed its check on films. For about 55 bulk oxide glasses at room temperature, it gave a median 0.8 of the measured value, and 0.65 to 1.1 for eight in ten. About a quarter of those were measured as diffusivities, which we multiplied by our own heat capacities. For 19 oxide and nitride films the median was 0.8 too, but that range was 0.5 to 1.6, and it predicted the changes between one laboratory's films no better than assuming none. In–Zn and In–Ga–Zn oxides read 0.45 to 0.75, and no oxide of Hf or Zr could be checked. Other temperatures are nearly unchecked, and the cold values can be much lower still, as Si₃N₄'s was at 100 K.", "at_300_k_w_per_m_k": 1.13, "along_x_y_and_z_at_300_k_w_per_m_k": [1.02, 1.07, 1.31], "by_temperature_w_per_m_k": {"100 K": 0.485, "150 K": 0.732, "200 K": 0.909, "250 K": 1.04, "300 K": 1.13, "400 K": 1.25, "500 K": 1.33, "600 K": 1.37}}, "dielectric_response": {"method": "Perturbation theory in r²SCAN+rVV10 by our DFT code, on a shifted 2×2×2 mesh, with the ions' part from the harmonic modes at Γ. One soft mode can dominate that part in a cell.", "known_error": "These weren't themselves checked against measurements. In 356 oxide cells both constants were a median 2% above those of a method in VASP, whose static constant erred by about 25% against measured oxides. That one was 1.6 to 1.8 times too high for five of nine films with much La or Zr, and only 0.4 to 0.6 of the four highest measured constants, those of Nb₂O₅, SrTa₂O₆, LaLuO₃ and a bismuth borate.", "electronic_dielectric_constant": 3.04, "static_dielectric_constant": 7.79, "mean_born_charges_e": {"Mg": 2.07, "N": -2.14, "O": -1.84, "Si": 3.17}}, "run_times": ["r²SCAN+rVV10 relaxation, perturbation theory with a field and Allen–Feldman sums in our DFT code (96 atoms): 396 s on 16 vCPUs (AMD EPYC)."]}